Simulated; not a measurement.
{"formula": "SbAs3Se6", "space_group": "P2_1/m", "property": "Seebeck coefficient against doping and temperature", "of": {"carriers": "holes"}, "method": {"name": "Boltzmann equation at a constant relaxation time, on r²SCAN's bands with spin–orbit coupling and without rVV10", "program": "The DFT code and BoltzTraP2 26.3.1", "known_error": "In our tests on 18 doped crystals with gaps under 1 eV in r²SCAN, it missed 76 measured coefficients by 24 μV/K in the median, and nine in ten by under 100. Our checks add no k-points between the lines that a note describes, so a value can occasionally be off by several times what they show, above all where many bands cross near an edge, as in a supercell."}, "notes": ["The undoped values hang on the gap, and the coefficient above all on the assumption that electrons and holes have the same relaxation time. At 300 K they hold only for a perfect crystal, since a real one's defects can outnumber so few carriers.", "Each mass is that of one parabolic band with as many holes and the same conductivity or Seebeck coefficient. Those are of the holes alone, and count the undoped crystal's own among them.", "While one sign of carrier conducts, the coefficient depends on how the relaxation time changes with energy, and not on its length. The second set of values has scattering in proportion to the density of states, which in doped crystals missed measurements by more, nearly always falling short, and sometimes had the wrong sign.", "The highest power factor is sought among the dopings of 10¹⁷ to 10²¹ per cm³ that give the coefficient the carriers' own sign, and leave the Fermi level within 0.5 eV of the gap.", "Doping only moves the Fermi level in the static crystal's bands, which is crude at 10²¹ per cm³. Phonon drag and polarons are left out, and whether the crystal can be so doped or so heated isn't calculated.", "The remaining notes are on the crystal's structure and ground state.", "Without spin–orbit coupling, a narrow gap in r²SCAN+rVV10 of a compound of Sb, Te, Hg or Tl can be too wide as well as too narrow."], "caution": "Some of these results are doubtful; see the notes after them.", "structure": {"cell": {"a": 11.642, "b": 3.809, "c": 12.126, "beta": 107.32}, "sites": [["Sb", "2e", 0.1679, 0.25, 0.4781], ["As", "2e", 0.3645, 0.25, 0.947], ["As", "2e", 0.5882, 0.25, 0.6299], ["As", "2e", 0.9143, 0.25, 0.1488], ["Se", "2e", 0.14, 0.25, 0.9928], ["Se", "2e", 0.2532, 0.25, 0.2959], ["Se", "2e", 0.5602, 0.25, 0.8944], ["Se", "2e", 0.6041, 0.25, 0.437], ["Se", "2e", 0.7385, 0.25, 0.2149], ["Se", "2e", 0.984, 0.25, 0.6312]], "relaxed_in": "r²SCAN+rVV10", "starting_structure": "a calculated one from the Alexandria database"}, "values": {"net_doping_per_cm3": [1e+18, 1e+19, 1e+20, 1e+21], "seebeck_coefficient_microvolt_per_K": {"300 K": [540, 344, 160, 23], "600 K": [501, 427, 234, 70], "900 K": [-145, 289, 284, 115]}, "seebeck_coefficient_with_scattering_by_density_of_states_microvolt_per_K": {"300 K": [482, 286, 110, -3], "600 K": [184, 366, 179, 21], "900 K": [-336, -46, 218, 57]}, "seebeck_coefficient_by_axis_microvolt_per_K": {"best conducting": {"300 K": [549, 352, 167, 21], "600 K": [499, 432, 239, 74], "900 K": [-164, 281, 289, 121]}, "second": {"300 K": [524, 328, 144, 19], "600 K": [526, 408, 215, 49], "900 K": [-70, 329, 260, 87]}, "third": {"300 K": [530, 334, 170, 60], "600 K": [387, 469, 284, 104], "900 K": [-155, 222, 329, 147]}}, "conductivity_over_relaxation_time_1e18_per_ohm_m_s": {"300 K": [0.04, 0.39, 3.6, 19], "600 K": [0.033, 0.29, 2.7, 16], "900 K": [0.23, 0.28, 2.1, 15]}, "conductivity_over_relaxation_time_by_axis_1e18_per_ohm_m_s": {"best conducting": {"300 K": [0.076, 0.76, 7.1, 40], "600 K": [0.066, 0.58, 5.5, 35], "900 K": [0.5, 0.59, 4.3, 31]}, "second": {"300 K": [0.039, 0.38, 3.3, 14], "600 K": [0.027, 0.24, 2.2, 11], "900 K": [0.14, 0.2, 1.6, 9.5]}, "third": {"300 K": [0.0042, 0.041, 0.34, 3.7], "600 K": [0.0045, 0.035, 0.34, 3.2], "900 K": [0.048, 0.049, 0.33, 3.0]}}, "undoped_seebeck_coefficient_microvolt_per_K": {"300 K": -476, "600 K": -280, "900 K": -204}, "undoped_seebeck_coefficient_with_scattering_by_density_of_states_microvolt_per_K": {"300 K": -924, "600 K": -500, "900 K": -346}, "undoped_seebeck_coefficient_by_axis_microvolt_per_K": {"best conducting": {"300 K": -507, "600 K": -300, "900 K": -222}, "second": {"300 K": -391, "600 K": -219, "900 K": -140}, "third": {"300 K": -491, "600 K": -269, "900 K": -195}}, "undoped_conductivity_over_relaxation_time_1e18_per_ohm_m_s": {"300 K": 2e-05, "600 K": 0.021, "900 K": 0.25}, "undoped_conductivity_over_relaxation_time_by_axis_1e18_per_ohm_m_s": {"best conducting": {"300 K": 4e-05, "600 K": 0.044, "900 K": 0.54}, "second": {"300 K": 1.5e-05, "600 K": 0.014, "900 K": 0.15}, "third": {"300 K": 4.8e-06, "600 K": 0.0044, "900 K": 0.052}}, "undoped_carriers_of_each_sign_per_cm3": {"300 K": 140000000000000.0, "600 K": 1.9e+17, "900 K": 2.8e+18}, "fermi_level_below_the_valence_band_top_eV": {"300 K": [-0.1, -0.04, 0.03, 0.18], "600 K": [-0.26, -0.14, -0.02, 0.17], "900 K": [-0.36, -0.27, -0.09, 0.14]}, "conductivity_mass_in_electron_masses": {"300 K": [0.71, 0.72, 0.78, 1.5], "600 K": [0.98, 0.99, 1.0, 1.7], "900 K": [1.3, 1.3, 1.4, 1.9]}, "seebeck_mass_in_electron_masses": {"300 K": [1.4, 1.4, 1.4, 0.77], "600 K": [1.4, 1.4, 1.4, 1.2], "900 K": [1.4, 1.4, 1.4, 1.4]}, "highest_power_factor_over_relaxation_time_1e10_W_per_m_K2_s": {"300 K": 9.2, "600 K": 16, "900 K": 22}, "doping_at_that_power_factor_per_cm3": {"300 K": 1e+20, "600 K": 2e+20, "900 K": 4e+20}, "seebeck_coefficient_at_that_power_factor_microvolt_per_K": {"300 K": 157, "600 K": 176, "900 K": 176}, "gap_of_these_bands_eV": 0.62}, "ground_state": {"method": "r²SCAN+rVV10", "program": "dft", "energy_above_hull_meV_per_atom": 27, "magnetic_order": "none"}, "notes_on_the_results": {"notes": ["The undoped crystal's own electrons and holes change the coefficient by 10 μV/K or more up to 10¹⁸ per cm³ at 600 K and up to 10¹⁹ at 900 K, and the second set's often at heavier doping and lower temperature too. Those values, of which some even have their sign reversed, hang on the gap, and on giving electrons and holes the same relaxation time. r²SCAN usually makes a gap too narrow. HSE06 gives these bands a gap of 0.91 eV.", "The bands have a gap of 0.62 eV, against a gap of 0.64 eV without spin–orbit coupling.", "Within 0.3 eV of their top, the valence bands have maxima at a point near k = (0.5, 0.16, −0.5) (2 valleys), at the zone-boundary point k = (0, 0, 0.5) (one valley, 0.12 eV lower), at a point near k = (0.22, 0.21, −0.31) (4 valleys, 0.26 eV lower) and at a point near k = (0.19, 0.04, −0.5) (4 valleys, 0.28 eV lower). Here k is in the reciprocal axes of the conventional cell. Valleys with a barrier of under 15 meV between them count as one. Where two bands cross, the interpolation can make the crossing look like a valley.", "The sums count the calculated bands' states within 1.2 eV of the band edges, with BoltzTraP2's limit on the Fermi function's argument (fd._FD_XMAX) set to 60. For the second set, our script finds the mean squared velocity at each energy in bins of 0.005 meV, on up to eight randomly shifted k-meshes.", "BoltzTraP2 interpolated the bands from 2,801 k-points that symmetry leaves distinct, and misses further points near the edges by about 1 meV. The crystal's lattice planes lie up to 11.6 Å apart, so each k-point near a band edge was put on a line of 16 across the zone, at right angles to those planes. As a check, the sums were repeated with lines of half as many, and with a Fourier series that is smoother from one line to the next, each time with other random shifts. That changes the given tables of Seebeck coefficients and conductivities by 5% or less, with a coefficient's size taken as at least 86 μV/K and at most 500.", "The values without an axis are for grains of all orientations side by side. In so low a symmetry the axes are the conductivity's principal ones, which are found anew at each doping and temperature. It can conduct under 5% as well along the third as it does at best, so the coefficient there is of little use, and a few carriers of the other sign can set it."]}, "run_times": {"this_property": ["r²SCAN single point (20 atoms, 18 k-points): 13 s on 4 vCPUs (AMD EPYC).", "r²SCAN single point (20 atoms, 72 k-points): 13 s on 16 vCPUs (AMD EPYC).", "r²SCAN single point with band energies, 3 runs (20 atoms, 48 k-points): from 11 s (bands at 24 k-points) to 31 s (bands at 92 k-points) on 16 vCPUs (AMD EPYC), summing to 55 s.", "r²SCAN+SOC single point with band energies, 5 runs (20 atoms, 42 k-points): from 44 s (bands at 25 k-points) to 3.0 min (bands at 124 k-points) on 16 vCPUs, summing to 10 min.", "r²SCAN+SOC single point with band energies, 18 runs (20 atoms, 42 k-points): from 2.4 min (bands at 130 k-points) to 9.8 min (bands at 131 k-points) on 16 vCPUs (Intel Xeon), summing to 87 min.", "BoltzTraP2, band interpolation and Boltzmann transport, 3 runs (20 atoms, 17 bands): from 56 s (1,409 irreducible k-points) to 2.1 min (2,801 irreducible k-points) on 4 vCPUs (AMD EPYC), summing to 4.4 min.", "BoltzTraP2, band interpolation and search for valleys (20 atoms, 17 bands, 459 irreducible k-points): 7 s on 4 vCPUs (Intel Xeon).", "Together these used 27 vCPU-hours."]}}